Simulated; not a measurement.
{"formula": "La2CuSi", "space_group": "Amm2", "property": "plasma frequency and Fermi velocity", "method": {"name": "r²SCAN", "program": "The DFT code and BoltzTraP2 26.3.1", "known_error": "In our tests on 28 metals, its plasma frequencies missed the measured ones by 13% in the median and were mostly too high, most of all in the magnets Fe and FeSn, at 1.7 and 2.6 times the measured."}, "notes": ["BoltzTraP2 interpolated the bands from 335 irreducible k-points. The sums over the Fermi surface are at 300 K, without spin–orbit coupling. The plasma frequency is Drude's, unscreened. All electrons are taken to have one mean free path λ, which isn't calculated. Correlations that make electrons heavier are left out.", "These are the figures of the magnetic order that is given, and can change much with that order."], "caution": "The crystal's structure or ground state is in some doubt; see the notes after the results.", "values": {"plasma_frequency_eV": 2.28, "rms_fermi_velocity_1e5_m_per_s": 2.8, "resistivity_times_mean_free_path_1e-16_ohm_m2": 29.5, "lowest_plasma_frequency_eV": 2.13, "highest_plasma_frequency_eV": 2.46, "resistivity_times_mean_free_path_along_best_axis_1e-16_ohm_m2": 25.0, "resistivity_times_mean_free_path_along_worst_axis_1e-16_ohm_m2": 34.5, "spin_polarisation_of_current_percent": 29}, "structure": {"cell": {"a": 4.224, "b": 4.313, "c": 11.311}, "sites": [["La", "2a", 0, 0, 0], ["La", "2b", 0.5, 0, 0.2852], ["Cu", "2a", 0, 0, 0.6959], ["Si", "2b", 0.5, 0, 0.58]], "relaxed_in": "r²SCAN", "starting_structure": "a calculated one from the Alexandria database"}, "ground_state": {"method": "r²SCAN", "program": "dft", "energy_above_hull_meV_per_atom": 38, "magnetic_order": "ferromagnetic"}, "notes_on_the_results": {"notes": ["The plasma frequency is 2.46 eV along a, 2.23 along b and 2.13 along c, with a root mean square of 2.28.", "The resistivity times λ is 25.0 × 10⁻¹⁶ Ω m² along a, 30.8 along b and 34.5 along c, with a harmonic mean of 29.5.", "The mean plasma frequency is 1.83 eV for the majority spin and 1.35 eV for the minority spin, which add in squares. In these sums the two spins have 0.43 and 0.22 states per eV and atom, with root-mean-square velocities of 2.77 and 2.86 × 10⁵ m/s. With one relaxation time, the current's spin polarisation is 29%, in favour of the majority spin.", "The remaining notes are on the crystal's structure and ground state.", "DFT often gives a metal weak moments that the real one lacks, so this one's may not be real."]}, "run_times": {"this_property": ["r²SCAN single point with band energies, 3 runs (4 atoms, 2,112 k-points, spin-polarised): from 33 s (bands at 335 k-points) to 39 s (bands at 320 k-points) on 16 vCPUs (AMD EPYC), summing to 1.8 min.", "BoltzTraP2, band interpolation and Boltzmann transport, 2 runs (4 atoms, 8 bands): 4 s (132 irreducible k-points) and 6 s (335 irreducible k-points) on 4 vCPUs (Intel Xeon).", "Together these used 30 vCPU-minutes."]}}